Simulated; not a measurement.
{"material": "amorphous Si₅₀Sr₂₇Al₂₃ oxide", "nominal_atomic_percent": {"Al": 8.8, "O": 61.76, "Si": 19.12, "Sr": 10.33}, "how_its_cells_were_made": "The learned potential PET-MAD-S 1.6 cooled 6 melts of about 99 atoms (starting temperature 3800 to 4300 K) at 83 to 95 K/ps, with its pressure corrected to DFT's, to 45% of their starting temperature, and then to 300 K in a few ps. VASP, in r²SCAN+rVV10 without spin, then relaxed each glass's atoms and volume at 0 K. Springs kept the hot anions from pairing. So fast a quench leaves more disorder than a real glass has, and the composition may really crystallise or unmix.", "cells": 6, "density": {"method": "The volume that VASP's r²SCAN+rVV10 gave after the learned potential's quench.", "known_error": "It was 4% from the measured density (root mean square) in 45 oxide glasses and dense films.", "g_per_cm3": 3.17}, "thermal_conductivity": {"method": "Calculated by the harmonic theory of Allen and Feldman, in r²SCAN+rVV10 without spin, by our plane-wave PAW DFT code. That relaxed each cell's atoms again at its volume, to 0.003 eV/Å, and found its force constants by perturbation theory, at 500 eV and Γ. They were interpolated to 4×4×4 wavevectors, with the long-ranged forces of the Born charges. A mode's diffusivity sums its couplings to the others by the heat flux, and we gave that sum's delta function a Gaussian's standard deviation of 1.3 to 1.4 meV, which is four spacings of the lower half of the modes. The modes have Bose–Einstein statistics, and the structure is frozen at every temperature. Anharmonicity, the long free paths of sound waves, any electrons' heat and a film's interfaces are left out.", "known_error": "It usually reads low, and it failed its check on films. For about 55 bulk oxide glasses at room temperature, it gave a median 0.8 of the measured value, and 0.65 to 1.1 for eight in ten. About a quarter of those were measured as diffusivities, which we multiplied by our own heat capacities. For 19 oxide and nitride films the median was 0.8 too, but that range was 0.5 to 1.6, and it predicted the changes between one laboratory's films no better than assuming none. In–Zn and In–Ga–Zn oxides read 0.45 to 0.75, and no oxide of Hf or Zr could be checked. Other temperatures are nearly unchecked, and the cold values can be much lower still, as Si₃N₄'s was at 100 K.", "numerical_tests": "In tests on three to fourteen oxide cells each, other k-points, a higher cutoff or HSE06 moved the value at 300 K by under 2%. Twice the atoms moved Al₂O₃'s by 2%, and SiO₂'s by −1 ± 8%. VASP's force constants, with our own sum, agreed within 3% in two cells.", "cautions": ["Some of these results are doubtful; see the notes after them."], "at_300_k_w_per_m_k": 0.748, "its_standard_error_over_the_cells": 0.02, "by_cell_at_300_k_w_per_m_k": {"1": 0.797, "2": 0.732, "3": 0.744, "4": 0.762, "5": 0.796, "6": 0.658}, "thermal_diffusivity_at_300_k_mm2_per_s": 0.386, "by_temperature_w_per_m_k": {"100 K": 0.398, "150 K": 0.535, "200 K": 0.629, "250 K": 0.697, "300 K": 0.748, "400 K": 0.817, "500 K": 0.86, "600 K": 0.887}, "notes_on_the_results": {"cautions": ["In cell 5, some interpolated modes away from Γ are imaginary, and are left out."]}}, "minimum_thermal_conductivity": {"method": "Cahill and Pohl's formula, for comparison, with the speeds of sound from Voigt's averages of VASP's r²SCAN+rVV10 elastic constants. For those a learned potential proposed how the ions follow a strain.", "known_error": "For about 75 oxides and nitrides, the value at 300 K was a median 1.0 times the measured one, and 0.7 to 1.6 for eight in ten. Such cells' Young's moduli average about a fifth under the measured ones, so the speeds are probably a tenth low.", "longitudinal_and_transverse_speeds_km_per_s": [5.22, 3.0], "at_300_k_w_per_m_k": 0.96, "at_high_temperature_w_per_m_k": 1.1}, "thermodynamics": {"method": "Our harmonic sums over the same r²SCAN+rVV10 modes of our DFT code, at constant volume.", "known_error": "They weren't checked against measurements. They leave out anharmonicity, expansion, the glass transition and the configurational entropy.", "heat_capacity_j_per_g_k": {"100 K": 0.25, "150 K": 0.37, "200 K": 0.467, "250 K": 0.547, "300 K": 0.612, "400 K": 0.707, "500 K": 0.769, "600 K": 0.81}, "vibrational_entropy_at_300_k_j_per_k_and_mole_of_atoms": 17.1, "zero_point_energy_mev_per_atom": 89.4}, "vibrations": {"method": "Our sums over the same harmonic r²SCAN+rVV10 modes and Allen–Feldman diffusivities of our DFT code, with the cells pooled. A participation ratio is 1 where all atoms share a mode's energy equally.", "known_error": "They weren't checked against measurements. In four cells of various glasses, VASP's wavenumbers agreed within about 5 cm⁻¹ (root mean square). So small a cell describes the lowest band poorly, and overstates a localised mode's participation ratio.", "columns": ["per cent of the modes", "their mean diffusivity in mm²/s", "per cent of the conductivity at 300 K", "their mean participation ratio at Γ", "per cent of the infrared intensity at Γ, by the Born charges of every cell"], "by_wavenumber_per_cm": {"0 to 100": [8.6, 0.646, 21.8, 0.2, 0.9], "100 to 200": [15.7, 0.492, 29.3, 0.36, 3.3], "200 to 300": [12.8, 0.387, 17.4, 0.45, 3.7], "300 to 400": [12.4, 0.344, 13.4, 0.42, 5.8], "400 to 500": [11.0, 0.281, 8.5, 0.41, 9.7], "500 to 600": [6.8, 0.198, 3.1, 0.32, 4.6], "600 to 700": [5.8, 0.221, 2.4, 0.28, 5.5], "700 to 800": [6.1, 0.17, 1.6, 0.22, 8.6], "800 to 900": [3.7, 0.08, 0.3, 0.09, 10.5], "900 to 1000": [7.2, 0.145, 0.9, 0.15, 23.5], "1000 to 1100": [7.3, 0.211, 1.0, 0.16, 17.7], "1100 to 1200": [2.5, 0.21, 0.3, 0.1, 6.0], "1200 to 1300": [0.2, 0.04, 0.0, 0.02, 0.3]}}, "dielectric_response": {"method": "Perturbation theory in r²SCAN+rVV10 by our DFT code, on a shifted 2×2×2 mesh, with the ions' part from the harmonic modes at Γ. One soft mode can dominate that part in a cell, so these are medians over every cell.", "known_error": "These weren't themselves checked against measurements. In 356 oxide cells both constants were a median 2% above those of a method in VASP, whose static constant erred by about 25% against measured oxides. That one was 1.6 to 1.8 times too high for five of nine films with much La or Zr, and only 0.4 to 0.6 of the four highest measured constants, those of Nb₂O₅, SrTa₂O₆, LaLuO₃ and a bismuth borate.", "electronic_dielectric_constant": 2.54, "static_dielectric_constant": 7.53, "mean_born_charges_e": {"Al": 2.65, "O": -1.74, "Si": 3.06, "Sr": 2.43}}, "run_times": ["r²SCAN+rVV10 relaxation, perturbation theory with a field and Allen–Feldman sums in our DFT code, 6 runs (97 to 102 atoms): 411 to 523 s each on 16 vCPUs (AMD EPYC, Intel Xeon)."]}